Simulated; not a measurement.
{"formula": "Zr6TiIn5", "space_group": "P2/m", "property": "relaxed structure and formation energy", "method": {"name": "r²SCAN", "program": "dft", "known_error": "On alloys and other crystals with few anions or none in our tests, it missed measured formation enthalpies by 0.05 eV per atom and volumes by 1.5% on average. Its competing phases and elements may have used any of our builds. Put on one zero, their energies agreed within 0.13 meV per atom in nine of ten, but about one magnetic run in fifty ended in another state."}, "notes": ["A learned potential took the relaxation's first steps, and DFT finished it. No distortion of lower symmetry was looked for, except any that an order of spins or orbitals brings, so the crystal may be unstable against one.", "The hull is built from a list of measured and predicted phases of these elements, in the same method. Most of those were relaxed by a learned potential and then loosely by DFT, which in a few left the potential's cell as it was.", "In our tests the cohesive energies of 22 transition metals missed by 0.4 eV per atom on average, and a compound carries its elements' errors in proportion.", "The states at the Fermi level are averaged over about 0.1 eV.", "A label such as Zr1 counts that element's sites, in the structure's order.", "The formation energy is relative to ω-Zr (lower in r²SCAN than its usual form), ω-Ti (lower in r²SCAN than its usual form) and tetragonal In.", "Our list of phases has no other structure of this formula, so none was compared.", "r²SCAN can give a metal moments that are too large, or that the real one lacks, and can choose the wrong order."], "values": {"formation_energy_eV_per_atom": -0.364, "energy_above_hull_meV_per_atom": 17, "cohesive_energy_eV_per_atom": 4.6, "band_gap_eV": 0.0, "states_at_fermi_level_per_eV_per_atom": 0.71, "unenhanced_sommerfeld_coefficient_mJ_per_K2_per_mol_of_atoms": 1.67, "density_g_per_cm3": 7.42, "volume_Å3_per_atom": 21.8, "magnetic_order": "antiferromagnetic", "kind_of_order_is_decided_in_this_method": true, "net_moment_μB_per_formula_unit": 0.0, "dimensions_of_bonding": 3, "is_polar": false, "nearest_neighbours_Å": {"Zr–In": 3.06, "Zr–Ti": 3.08}, "neighbours": {"Zr1": "6 In (2 at 3.07, 2 at 3.13 and 2 at 3.14 Å), 2 Ti at 3.10 Å and 4 Zr (1 at 3.11, 2 at 3.21 and 1 at 3.22 Å) [cuboctahedron]", "Zr2": "7 In at 3.06 to 3.17 Å, 1 Ti at 3.08 Å and 4 Zr (1 at 3.14, 2 at 3.19 and 1 at 3.21 Å) [cuboctahedron]", "Ti": "8 Zr (4 at 3.08 and 4 at 3.10 Å) and 4 In at 3.16 Å [cuboctahedron]", "In1": "8 Zr (4 at 3.09 and 4 at 3.13 Å), 2 Ti at 3.16 Å and 2 In at 3.24 Å [cuboctahedron]", "In2": "8 Zr at 3.06 to 3.17 Å, 1 Ti at 3.16 Å and 3 In (2 at 3.17 and 1 at 3.29 Å) [cuboctahedron]", "In3": "8 Zr (2 at 3.11, 2 at 3.13 and 4 at 3.14 Å) and 4 In (1 at 3.13, 2 at 3.17 and 1 at 3.24 Å) [cuboctahedron]"}, "lowest_mixture_of_other_formulas": [{"formula": "ZrIn", "space_group": "P4/mmm", "share_of_atoms": 0.444, "formation_energy_eV_per_atom": -0.434, "structure_is_from": "the Materials Project"}, {"formula": "Zr5In3", "space_group": "I4/mcm", "share_of_atoms": 0.444, "formation_energy_eV_per_atom": -0.375, "structure_is_by_analogy": true}, {"formula": "Ti3In", "space_group": "I4/mmm", "share_of_atoms": 0.111, "formation_energy_eV_per_atom": -0.197, "structure_is_from": "the Materials Project"}], "energy_above_that_mixture_meV_per_atom": 17}, "structure": {"cell": {"a": 5.365, "b": 6.33, "c": 7.714, "beta": 92.72}, "sites": [["Zr", "2i", 0, 0.2456, 0], ["Zr", "4o", 0.3409, 0.2478, 0.6698], ["Ti", "1d", 0.5, 0, 0], ["In", "1e", 0.5, 0.5, 0], ["In", "2m", 0.1699, 0, 0.328], ["In", "2n", 0.1617, 0.5, 0.3366]], "relaxed_in": "r²SCAN", "before_relaxation": {"source": "a calculated one from the Alexandria database", "space_group": "P2/m", "cell": {"a": 5.372, "b": 6.341, "c": 7.724, "beta": 92.67}, "sites": [["Zr", "2i", 0, 0.2433, 0], ["Zr", "4o", 0.3386, 0.2465, 0.671], ["Ti", "1d", 0.5, 0, 0], ["In", "1e", 0.5, 0.5, 0], ["In", "2m", 0.1721, 0, 0.3274], ["In", "2n", 0.1642, 0.5, 0.3368]]}}, "run_times": {"relaxation_and_ground_state": ["The learned potential PET-MAD, first guess at the structure, which DFT may not use (12 atoms): 14 s on 4 vCPUs (Intel Xeon).", "r²SCAN single point, 2 runs (12 atoms): 22 s (180 k-points, light settings) and 23 s (36 k-points, spin-polarised) on 4 vCPUs (AMD EPYC).", "r²SCAN single point, 15 runs (spin-polarised): from 12 s (12 atoms, 168 k-points, light settings) to 84 s (24 atoms, 192 k-points) on 16 vCPUs (AMD EPYC), summing to 7.9 min.", "r²SCAN relaxation, 3 runs (spin-polarised, 5 steps): from 33 s (12 atoms, 144 k-points) to 68 s (24 atoms, 80 k-points) on 16 vCPUs (AMD EPYC), summing to 2.5 min.", "r²SCAN single point with band energies (24 atoms, 192 k-points, bands at 145 k-points, spin-polarised): 2.5 min on 16 vCPUs (AMD EPYC).", "Together these used 3.5 vCPU-hours."]}}